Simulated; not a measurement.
{"formula": "UB4O8", "space_group": "C2/c", "property": "effective masses", "method": {"name": "r²SCAN+U without spin–orbit coupling or phonons, as the bare bands' conductivity masses, averaged over each edge's carriers at 300 K", "program": "The DFT code and BoltzTraP2 26.3.1"}, "notes": ["A carrier's mass is the harmonic mean over directions.", "The distance to the next band is the least at one k-point, among the states within 0.1 eV of the edge.", "A density-of-states mass is that of one band with both spins which would hold as many carriers.", "The moments are held in their order, which a real crystal may have lost at 300 K. Another order, even of nearly the same energy, can halve or double a heavy mass.", "Values are capped at 50 mₑ. A heavier mass is only rough, and the interpolation's noise can make it far too light.", "These masses can depend strongly on the U, and with the same U two codes differed by a quarter in one of our tests. Real carriers in such a crystal may hop as small polarons, which are left out.", "In reality an actinide's 5f bands are much changed by spin–orbit coupling and by correlation, which are left out, so the figures for any edge that is made of them are only a rough guide.", "The remaining notes are on the crystal's structure and ground state.", "The ground state's moments on uranium are the spins alone, without the orbital moments that spin–orbit coupling brings. The real moments on uranium, and their order, may be quite different, or they may vanish.", "In our tests on UO₂, CeO₂ and CeF₃, the gap in r²SCAN+U was about 1 to 3 eV too narrow (against the measured gaps in Chen and Kaltsoyannis, J. Phys. Chem. C 126, 11426, 2022; Lukens et al., Chemical Science, 2023; and Itoh et al., Journal of Luminescence, 2009).", "r²SCAN+U can choose the wrong magnetic order, or give one to a crystal that really has none."], "caution": "Some of these results are doubtful; see the notes after them.", "structure": {"cell": {"a": 15.898, "b": 4.222, "c": 7.264, "beta": 114.11}, "sites": [["U", "4e", 0, 0.1632, 0.25], ["B", "8f", 0.1402, 0.3129, 0.9959], ["B", "8f", 0.1951, 0.1963, 0.7047], ["O", "8f", 0.0519, 0.231, 0.9967], ["O", "8f", 0.132, 0.1953, 0.8015], ["O", "8f", 0.1547, 0.3493, 0.5109], ["O", "8f", 0.2164, 0.1455, 0.1691]], "relaxed_in": "r²SCAN+U (U = 1 eV on uranium)", "starting_structure": "a calculated one from the Materials Project"}, "values": {"electron_mass_mₑ": 9.2, "electron_masses_by_direction_mₑ": {"along c": 3.1, "along b": "over 50", "normal to the bc plane": "over 50"}, "electron_density_of_states_mass_mₑ": 9.8, "effective_density_of_conduction_states_at_300_K_per_cm3": 7.7e+20, "conduction_bottom_at": "Γ", "distance_to_the_next_conduction_band_of_its_spin_eV": 0.15, "distance_to_the_conduction_bottom_of_the_other_spin_eV": 1.16, "hole_mass_mₑ": 3.1, "hole_masses_by_direction_mₑ": {"at 2° from c": 1.6, "along b": 3.1, "at 2° from the normal to the bc plane": 32}, "hole_density_of_states_mass_mₑ": 2.4, "effective_density_of_valence_states_at_300_K_per_cm3": 9.5e+19, "valence_top_at": "Γ", "distance_to_the_next_valence_band_of_its_spin_eV": 0.31, "distance_to_the_valence_top_of_the_other_spin_eV": 1.6}, "ground_state": {"method": "r²SCAN+U", "program": "dft", "energy_above_hull_meV_per_atom": 0, "magnetic_order": "ferromagnetic", "kind_of_order_is_decided_in_this_method": false}, "notes_on_the_results": {"notes": ["Electrons, whose edge lies at Γ: 3.11 mₑ along c, 320 along b and 380 normal to the bc plane, with a harmonic mean of 9.15. Their density-of-states mass, that of one band with both spins which would hold as many carriers as all their valleys do, is 9.82 mₑ. At the edge's own wavevector, the next band of its spin lies 0.25 eV higher. Among the states within 0.1 eV of the edge, that vertical distance falls to about 0.15 eV. The other spin's edge lies about 1.16 eV higher.", "The gap of these bands, 1.35 eV, is well under HSE06's, 2.84, so their edges may be other states than the real ones, or have other shapes.", "The remaining notes are on the crystal's structure and ground state.", "The magnetic order is undecided, since the lowest states are too close to rank with confidence.", "The gap depends on the order: in r²SCAN+U and on the same k-points, another state, with opposed spins and no net moment, has a gap that is 0.46 eV wider."], "on_the_method": {"known_error": "We have no test on magnets or on bands as narrow as its electrons' and holes', whose masses depend strongly on the functional and the U, and whose real carriers often hop as small polarons."}}, "run_times": {"this_property": ["r²SCAN+U single point with band energies, 5 runs (26 atoms, 240 k-points, spin-polarised): from 53 s (bands at 72 k-points) to 90 s (bands at 287 k-points) on 16 vCPUs (AMD EPYC), summing to 6.1 min.", "BoltzTraP2, band interpolation and Boltzmann transport (26 atoms, 6 bands, 545 irreducible k-points): 8 s on 4 vCPUs (AMD EPYC).", "Together these used 98 vCPU-minutes."]}}